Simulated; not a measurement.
{"step": "SiI2OC(CH3)(CHC(CH3)(O))* → acac* + SiI2*", "abbreviations": {"acac": "acetylacetonate, C5H7O2"}, "face": "MnP-type RhSi(011)", "about": "Part of a network of reactions for the thermal atomic layer deposition of RhSi on itself. The slab was cut from the crystal at rev-vdW-DF2's lattice (a = 5.570, b = 3.107, c = 6.393 Å), and is 7.0 Å thick, with its lowest 50% of atoms held and Si outermost. In rev-vdW-DF2 it had the lowest surface energy of 38 endings of 9 low-index faces that aren't polar, each in its smallest cell, at chemical potentials midway between those of the film's equilibria with its two neighbouring solids. In rev-vdW-DF2's tests of this slab with Cl, CO and an adatom, a finer k-mesh than the energies' moved an energy of adsorption by up to 0.02 eV (1.2%), and more held layers by 0.05 eV (3.8%), where the percentages are of those energies' mean size. The film is taken to be this form of the crystal, though it may grow in another, or be amorphous.", "method": "Plane-wave PAW DFT in our DFT code. rev-vdW-DF2 made the structures and vibrations, from starts that learned potentials proposed, and r²SCAN+rVV10, optB88-vdW and RPBE are single points on those structures. optB88-vdW is close kin to rev-vdW-DF2, so their agreement shows little, and RPBE has no dispersion, so it binds large fragments too weakly. A star marks what is adsorbed. Each fragment is alone in its cell on a clean face, where a film that grows is crowded and rough. Energies are electronic, with no zero-point energy unless they say so. The slab is Rh48Si48, with its lowest 48 atoms held, in a cell of 1.58 nm² by 25 Å, with a dipole correction. Its k-mesh is 2×2 shifted for structures and 2×2 shifted for energies, which are extrapolated from a Gaussian smearing of 0.2 eV. Each energy had a search for lower electronic states. rev-vdW-DF2's also tested for a magnet, and the other methods have spin only where it found one. Wavenumbers are with the slab held still, so by the reduced mass the stretch of a bond to one of its atoms is too low, by up to about half where that atom is much the lighter. Reactants and products are each at their lowest found, and apart, from runs that aren't among those timed here. Atoms count as bonded within 1.22 times the sum of their covalent radii plus 0.1 Å, and hollows of different stacking aren't told apart.", "search": "The learned potential PET-MAD began 18 scans and 40 guesses with the bonds half made, and refined the lowest, which it also tried at 24 other places. Another learned potential climbed from 32 copies of the lowest tops. DFT tried 3 of the lowest paths, and a lower one may exist. Moves between sites and conformers are taken to be faster than the step. One calculator jumped between all these structures, which is the likely cause of any warning on its trajectory's energy.", "known_errors": ["Against 15 barriers of small molecules on Ru, Rh, Ir and NiAl, derived from measurements (three are those of functionals that match molecular beams, one of them RPBE), the mean absolute error was 0.41 eV (46% of the mean size) in rev-vdW-DF2, 0.50 (55%) in r²SCAN+rVV10, 0.35 (39%) in optB88-vdW and 0.16 (18%) in RPBE. On average rev-vdW-DF2 put the 7 from the gas 0.56 eV (77%) too low, the 5 splittings on the surface 0.29 eV (31%) too low and the 3 recombinations 0.28 eV (22%) too high. In rev-vdW-DF2, 29 differences between them of over 0.2 eV (0.87 on average) were 58% off, and 86% had the right sign. So rev-vdW-DF2 missed our pass mark (0.2 eV and 25%, with differences under 50% off and 85% right in sign). RPBE met it. Trends between faces are barely tested. No measured case had a halogen, a precursor or a large ligand, or was on Mo or a silicide.", "A random 162 steps were searched again on PET-MAD alone, about three times as hard and from another seed. In rev-vdW-DF2 its top was over 0.1 eV lower (about 14% of a typical barrier) in 24, and that much higher in 11. Only 10 of the lower ones were converged saddles that lead to the products, and those were at most 0.5 eV lower.", "As a test of the program alone, VASP made r²SCAN+rVV10 single points on the same structures for 1099 steps of smaller fragments without spin. Its barriers differed from our DFT code's by a mean 0.004 eV (0.6% of their mean size), and by at most 0.03."], "outcome": "The top is a saddle that was converged on DFT's forces, with a negative curvature along its mode. DFT relaxations from its two sides gave the structures before and after it. Those could stop at 0.05 eV/Å, so either may be a shelf and no true minimum.", "top_above_the_reactants_eV": {"rev-vdW-DF2": 1.3, "r²SCAN+rVV10": 1.55, "optB88-vdW": 1.26, "RPBE": 0.95, "range": "0.60 eV, 47% of their mean size (0.29 eV without RPBE)"}, "reaction_energy_eV": {"rev-vdW-DF2": 0.44, "r²SCAN+rVV10": 0.52, "optB88-vdW": 0.51, "RPBE": 0.32, "range": "0.20 eV, 45% of their mean size (0.08 eV without RPBE)", "signs": "agree"}, "rates": {"about": "By transition-state theory, at kT/h over the highest in free energy of the top and the two sides, with no tunnelling, diffusion or count of equivalent paths. Where two fragments meet, a constant is per site, and is to be multiplied by both coverages. The adsorbate's atoms vibrate harmonically on a rigid slab, with imaginary modes and those under 50 cm⁻¹ raised to that, which understates the entropy of what is loosely bound.", "°C": [200, 300, 400], "forward": {"rev-vdW-DF2_zero_point_change_to_the_top_eV": -0.05, "rev-vdW-DF2_prefactor_over_the_top_at_300_°C_per_s": "8.8e+13", "log10_rate_constant_per_s": {"rev-vdW-DF2": [0.6, 3.0, 4.7], "r²SCAN+rVV10": [-2.1, 0.8, 2.8], "optB88-vdW": [1.0, 3.3, 5.0], "RPBE": [4.3, 6.1, 7.3], "range": [6.4, 5.3, 4.5], "range_without_RPBE": [3.1, 2.5, 2.2]}}, "backward": {"rev-vdW-DF2_zero_point_change_to_the_top_eV": -0.03, "rev-vdW-DF2_prefactor_over_the_top_at_300_°C_per_s": "1.2e+14", "log10_rate_constant_per_s": {"rev-vdW-DF2": [5.2, 6.8, 7.9], "r²SCAN+rVV10": [3.4, 5.3, 6.7], "optB88-vdW": [6.3, 7.8, 8.8], "RPBE": [7.6, 8.8, 9.6], "range": [4.2, 3.5, 2.9], "range_without_RPBE": [2.9, 2.5, 2.1]}}}, "in_rev-vdW-DF2": {"apart": {"SiI2OC(CH3)(CHC(CH3)(O))*": "O to 1 Si; C to 1 Si; Si to 2 Rh; I to 2 Rh", "acac*": "O to 1 Si (×2); C to 1 Rh (×2)", "SiI2*": "I to 1 Rh; Si to 2 Rh; I to 1 Si"}, "along_the_path": {"before": {"eV_against_the_top_on_the_structures_mesh": -0.31, "parting_O14–Si15_Å": 1.73, "bonded": "O to 1 Si; Si to 2 Rh; I to 2 Rh"}, "top": {"eV_against_the_top_on_the_structures_mesh": 0.0, "parting_O14–Si15_Å": 2.05, "bonded": "O to 1 Si (×2); Si to 2 Rh; I to 2 Rh"}, "after": {"eV_against_the_top_on_the_structures_mesh": -0.79, "parting_O14–Si15_Å": 3.58, "bonded": "O to 1 Si (×2); Si to 2 Rh; I to 1 Rh"}}, "at_the_top": {"bonds_to_the_slab_Å": {"O6–Si(s)": [1.74], "O14–Si(s)": [2.06], "Si15–Rh(s)": [2.29, 2.69], "I17–Rh(s)": [2.88, 2.98]}, "own_bonds_Å": {"C1–C5": 1.48, "C5–O6": 1.32, "C5–C7": 1.4, "C7–C9": 1.39, "C9–C10": 1.49, "C9–O14": 1.34, "O14–Si15": 2.05, "Si15–I16": 2.52, "Si15–I17": 2.69}, "bader_charge_e": -0.52, "bader_charges_e": {"C1": 0.01, "C5": 0.66, "O6": -1.35, "C7": -0.0, "C9": 0.6, "C10": 0.02, "O14": -1.33, "Si15": 1.27, "I16": -0.4, "I17": -0.24}, "work_function_eV": {"clean": 4.84, "with_it": 4.07}, "d_band_centre_of_the_bonded_atoms_when_clean_eV": -2.06, "largest_move_of_a_slab_atom_Å": 0.18, "wavenumbers_cm-1": "164i 26 33 42 53 65 70 78 94 97 130 137 152 177 194 217 223 251 332 360 401 425 467 503 601 609 812 884 921 985 990 1002 1008 1138 1235 1287 1338 1344 1349 1392 1405 1419 1445 1521 2820 2910 2953 2958 3046 3047 3097", "structure_Å": "C1 0.00 0.00 3.01; H2 -0.58 0.07 2.06; H3 0.06 -1.08 3.24; H4 -0.54 0.53 3.80; C5 1.35 0.56 2.77; O6 2.11 -0.07 1.88; C7 1.83 1.69 3.44; H8 1.24 2.03 4.29; C9 2.93 2.47 3.11; C10 3.33 3.68 3.88; H11 4.39 3.58 4.19; H12 3.28 4.56 3.22; H13 2.70 3.84 4.76; O14 3.65 2.27 1.99; Si15 4.93 0.82 1.30; I16 5.02 -0.59 3.39; I17 6.87 2.58 1.92; Si(s) 1.96 -0.23 0.15; Si(s) 3.31 3.10 0.13; Rh(s) 3.98 0.90 -0.78; Rh(s) 6.02 -0.96 -0.41; Rh(s) 8.33 2.42 -0.67; Rh(s) 5.64 3.40 -0.54"}}, "run_times": ["a search for a fragment's poses with the learned potential PET-MAD (113 atoms): 1,347 s on 16 vCPUs (Intel Xeon).", "a search for a step's saddles with the learned potential PET-MAD (113 atoms): 2,174 s on 16 vCPUs (AMD EPYC).", "rev-vdW-DF2 search for a saddle and its ends in our DFT code, with the learned potential PET-MAD choosing the steps, 2 runs (113 atoms): 925 to 2,094 s each on 16 vCPUs (AMD EPYC, Intel Xeon).", "rev-vdW-DF2 relaxation of a slab in our DFT code (96 atoms): 34 s on 16 vCPUs (AMD EPYC).", "rev-vdW-DF2 single point on a slab in our DFT code, with a search for lower electronic states, 3 runs (96 to 113 atoms): 30 to 353 s each on 16 vCPUs (AMD EPYC).", "r²SCAN+rVV10 single point on a slab in our DFT code, with a search for lower electronic states, 2 runs (96 to 113 atoms): 138 to 538 s each on 16 vCPUs (AMD EPYC, Intel Xeon).", "optB88-vdW single point on a slab in our DFT code, with a search for lower electronic states, 2 runs (96 to 113 atoms): 26 to 52 s each on 16 vCPUs (AMD EPYC).", "RPBE single point on a slab in our DFT code, with a search for lower electronic states, 2 runs (96 to 113 atoms): 19 to 57 s each on 16 vCPUs (AMD EPYC, Intel Xeon).", "searches for saddles and their ends with a learned potential, and not DFT (113 atoms): 38 s on one shared H100.", "rev-vdW-DF2 force constants of an adsorbate by finite differences in our DFT code, 3 runs (113 atoms): 812 to 2,399 s each on 16 vCPUs (AMD EPYC, Intel Xeon)."]}